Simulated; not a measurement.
{"material": "amorphous Ti₀.₇Hf₀.₃O₁.₇₁N₀.₁₉ on InGaP₂", "family": "amorphous insulators on silicon, germanium and other cubic channels", "design": {"channel": "InGaP2", "host": "Ti", "guest": "Hf", "share": 0.3, "nitrogen": 0.1}, "what": "one cell of amorphous Ti₀.₇Hf₀.₃O₁.₇₁N₀.₁₉", "formula": "Hf11Ti25N6O63", "method": "Quenched from the melt with the learned potential PET-MAD, which also gave the vibrations, and relaxed with its cell in r²SCAN (our DFT code). The gap with vibrations is from one snapshot, so its difference from the gap at rest is noisy. A gap is at Γ. It passes over one filled level for every 20 anions, and up to as many empty ones that are spread over fewer than ten atoms. The number of empty levels that are passed over is 3 in r²SCAN, 0 in HSE06, and in dielectric-dependent PBE0 0 at rest and 0 in the snapshot. So those four gaps may not all end on the same level. With no empty level passed over in each, and the same filled ones, the gaps would be 2.81, 3.87, 4.17 and 4.18 eV. Our DFT code is version 0.2.0, and VASP is version 6.6.1, in our patched build r10. PET-MAD gives forces in two ways, as the gradient of its energy and by a quicker direct prediction, which needn't agree with it. This cell was quenched with the gradient, and the glasses in the method's own check against measurements with the direct forces. The optical permittivity is from r²SCAN in VASP.", "check_against_measurements": {"summary": "This method failed its check, against internal photoemission from one group on 12 channels and photoemission from seven groups on silicon. Between channels, a change in the insulator's conduction edge over the channel's valence edge was 0.68 eV off (root mean square), where 0.5 was allowed and predicting no change gives 0.70. A change of insulator was 0.69 eV off for electrons, against 0.64, and 0.87 for holes, against 0.92. Without silica, both were about twice as far off as predicting no change. Against internal photoemission, the conduction edges of insulators other than silica lay 0.5 eV too low on silicon, on average, and 0.5 eV too high on germanium. Barriers for holes were 0.7 eV too high on average, and Al₂O₃'s and HfO₂'s on silicon 0.9 to 2.3 eV too high. Nine of the alloy channels weren't compared, SiGe among them. The channel's gap, which the barrier for electrons subtracts, is unchecked, as are the density, the permittivity and the bonds.", "properties": {}}, "caveats": ["By our own rule, a cell is partly crystallised if its cations' strongest Bragg peak is over half a perfect crystal's. Glassy ones have 0.15 to 0.4 of it, and some lie between.", "The hybrid's gaps of these glasses can miss those of real films by about 2 eV either way. Silica's is 9.9 eV against a measured 8.9 (Afanas'ev and Stesmans, 2000)."], "quench_ps": 15.0, "partly_crystallised": false, "density_g_cm3": 5.355, "optical_permittivity_zz": 5.055, "gap_ev": {"r2scan": 3.022, "hse06": 3.874, "dielectric_dependent_pbe0": 4.172, "dielectric_dependent_pbe0_with_vibrations": 4.179}, "cations": {"Hf": {"anions_around": 6.636, "median_bond_angstrom": 2.124}, "Ti": {"anions_around": 5.68, "median_bond_angstrom": 1.94}}, "largest_force_left_ev_angstrom": 0.047, "structure_from_learned_potential": {"lattice_angstrom": [[11.063, 0.0, 0.0], [0.0, 11.063, 0.0], [0.0, 0.0, 11.063]], "sites_fractional": [["O", 0.6762, 0.9067, 0.2367], ["Hf", 0.9755, 0.2951, 0.4629], ["Ti", 0.2319, 0.8718, 0.3814], ["Ti", 0.2902, 0.5357, 0.067], ["Hf", 0.0178, 0.2298, 0.764], ["Hf", 0.2489, 0.0988, 0.5489], ["O", 0.1451, 0.2532, 0.1923], ["O", 0.7624, 0.0162, 0.0643], ["O", 0.558, 0.9174, 0.6992], ["N", 0.1136, 0.9837, 0.4515], ["O", 0.2579, 0.0426, 0.2799], ["O", 0.0082, 0.4295, 0.0702], ["O", 0.8571, 0.2452, 0.0699], ["Ti", 0.2354, 0.366, 0.3234], ["O", 0.3019, 0.4806, 0.6976], ["Ti", 0.4334, 0.6042, 0.7451], ["Hf", 0.7181, 0.9067, 0.5811], ["Ti", 0.1317, 0.5813, 0.4188], ["Hf", 0.9276, 0.5011, 0.2155], ["Ti", 0.1351, 0.4925, 0.6962], ["O", 0.9183, 0.6394, 0.0801], ["O", 0.1613, 0.1137, 0.7065], ["O", 0.0679, 0.5742, 0.568], ["O", 0.2834, 0.844, 0.7864], ["N", 0.5761, 0.6469, 0.84], ["Hf", 0.4353, 0.3439, 0.6547], ["Ti", 0.1265, 0.3108, 0.0361], ["O", 0.2639, 0.3915, 0.0015], ["O", 0.5934, 0.3059, 0.5209], ["Ti", 0.7161, 0.2906, 0.1692], ["O", 0.8178, 0.3392, 0.5575], ["O", 0.244, 0.0285, 0.9978], ["O", 0.0534, 0.4073, 0.8363], ["O", 0.3746, 0.2369, 0.5234], ["O", 0.9519, 0.1527, 0.5981], ["Ti", 0.5756, 0.0516, 0.0266], ["O", 0.022, 0.6436, 0.2871], ["Ti", 0.034, 0.7621, 0.137], ["Ti", 0.549, 0.0759, 0.7634], ["O", 0.2098, 0.7256, 0.4376], ["O", 0.5252, 0.6155, 0.3413], ["O", 0.2431, 0.4977, 0.217], ["N", 0.5963, 0.3691, 0.2906], ["Ti", 0.735, 0.6855, 0.8018], ["Ti", 0.2066, 0.7523, 0.9071], ["O", 0.1563, 0.2233, 0.4252], ["O", 0.3329, 0.9358, 0.5162], ["O", 0.5963, 0.8351, 0.4568], ["O", 0.4622, 0.5506, 0.1022], ["Ti", 0.4991, 0.2413, 0.3838], ["O", 0.4538, 0.0791, 0.9086], ["O", 0.3962, 0.8506, 0.2916], ["O", 0.4762, 0.0283, 0.1573], ["O", 0.2599, 0.4708, 0.4459], ["O", 0.3716, 0.2815, 0.2911], ["Ti", 0.8063, 0.1463, 0.9503], ["O", 0.5737, 0.2538, 0.7424], ["Ti", 0.1121, 0.1127, 0.2909], ["Ti", 0.5389, 0.931, 0.3214], ["O", 0.5272, 0.5037, 0.638], ["O", 0.7488, 0.4742, 0.1584], ["O", 0.6295, 0.216, 0.046], ["Ti", 0.589, 0.5379, 0.2153], ["O", 0.6737, 0.0642, 0.8667], ["O", 0.0167, 0.049, 0.1545], ["N", 0.0814, 0.8474, 0.9818], ["O", 0.9401, 0.0672, 0.89], ["O", 0.8433, 0.5669, 0.8289], ["O", 0.6493, 0.686, 0.1183], ["O", 0.1663, 0.8385, 0.2195], ["Hf", 0.9917, 0.5591, 0.929], ["Ti", 0.7402, 0.8238, 0.0743], ["Ti", 0.9557, 0.0075, 0.5155], ["O", 0.7193, 0.5527, 0.4518], ["O", 0.8479, 0.3628, 0.3297], ["O", 0.828, 0.2498, 0.7968], ["O", 0.0551, 0.4263, 0.3517], ["O", 0.7222, 0.1609, 0.2673], ["N", 0.4288, 0.716, 0.6228], ["O", 0.8158, 0.9589, 0.4244], ["O", 0.0741, 0.3455, 0.6238], ["O", 0.1128, 0.6333, 0.8074], ["O", 0.9485, 0.136, 0.3616], ["Ti", 0.7109, 0.3977, 0.4268], ["Hf", 0.5031, 0.7053, 0.9971], ["Hf", 0.8333, 0.0211, 0.2466], ["Ti", 0.7248, 0.2431, 0.6613], ["O", 0.34, 0.7913, 0.0315], ["O", 0.3402, 0.2717, 0.798], ["O", 0.8909, 0.8486, 0.1703], ["O", 0.3479, 0.6183, 0.9], ["N", 0.1246, 0.1907, 0.9204], ["O", 0.7109, 0.7287, 0.6362], ["Ti", 0.0683, 0.0209, 0.995], ["Hf", 0.3179, 0.9364, 0.137], ["O", 0.1501, 0.6327, 0.0381], ["O", 0.5805, 0.875, 0.0077], ["Hf", 0.5752, 0.6568, 0.5114], ["O", 0.6917, 0.0889, 0.6265], ["Ti", 0.2854, 0.13, 0.842], ["Ti", 0.392, 0.8736, 0.6642], ["O", 0.7843, 0.7935, 0.9175], ["O", 0.5246, 0.079, 0.3917], ["O", 0.8918, 0.913, 0.6321], ["O", 0.3783, 0.0626, 0.6979]]}, "structure_after_r2scan": {"lattice_angstrom": [[10.878, 0.103, 0.199], [0.103, 11.33, 0.002], [0.199, 0.002, 10.702]], "sites_fractional": [["O", 0.6717, 0.9184, 0.2347], ["Hf", 0.9701, 0.3005, 0.465], ["Ti", 0.2244, 0.8652, 0.3861], ["Ti", 0.2901, 0.5383, 0.0776], ["Hf", 0.0222, 0.2346, 0.7708], ["Hf", 0.2636, 0.0968, 0.5385], ["O", 0.1466, 0.2566, 0.1969], ["O", 0.7633, 0.0119, 0.058], ["O", 0.5637, 0.9135, 0.7025], ["N", 0.1076, 0.9888, 0.4545], ["O", 0.2573, 0.0422, 0.2862], ["O", 0.9995, 0.4326, 0.0847], ["O", 0.8582, 0.2162, 0.0992], ["Ti", 0.2429, 0.3542, 0.3307], ["O", 0.314, 0.4769, 0.6989], ["Ti", 0.4441, 0.5955, 0.7443], ["Hf", 0.72, 0.9023, 0.5772], ["Ti", 0.1372, 0.5772, 0.412], ["Hf", 0.9098, 0.5118, 0.2307], ["Ti", 0.1418, 0.4896, 0.6923], ["O", 0.9076, 0.6465, 0.0879], ["O", 0.1655, 0.1237, 0.6981], ["O", 0.0712, 0.5759, 0.571], ["O", 0.2792, 0.8462, 0.7855], ["N", 0.5862, 0.6393, 0.8395], ["Hf", 0.4455, 0.342, 0.6465], ["Ti", 0.1266, 0.3187, 0.0384], ["O", 0.268, 0.3983, 0.009], ["O", 0.5971, 0.2899, 0.5097], ["Ti", 0.7134, 0.2996, 0.1629], ["O", 0.8097, 0.3573, 0.5637], ["O", 0.2428, 0.0214, 0.987], ["O", 0.0618, 0.4065, 0.8472], ["O", 0.3729, 0.2414, 0.5215], ["O", 0.9291, 0.1653, 0.6083], ["Ti", 0.5777, 0.0407, 0.0236], ["O", 0.0207, 0.6463, 0.2912], ["Ti", 0.0298, 0.7627, 0.1439], ["Ti", 0.5558, 0.0759, 0.7522], ["O", 0.2122, 0.7186, 0.4363], ["O", 0.503, 0.6139, 0.35], ["O", 0.2386, 0.501, 0.2342], ["N", 0.5931, 0.3796, 0.2893], ["Ti", 0.7456, 0.6827, 0.7957], ["Ti", 0.2065, 0.7485, 0.9049], ["O", 0.1522, 0.2235, 0.4285], ["O", 0.3271, 0.9233, 0.5182], ["O", 0.5946, 0.833, 0.4535], ["O", 0.4632, 0.5558, 0.1067], ["Ti", 0.5192, 0.2255, 0.3686], ["O", 0.4577, 0.0794, 0.9069], ["O", 0.3914, 0.8467, 0.2871], ["O", 0.4682, 0.0307, 0.1571], ["O", 0.254, 0.4562, 0.4585], ["O", 0.3826, 0.2766, 0.2854], ["Ti", 0.7996, 0.1493, 0.9523], ["O", 0.5834, 0.2503, 0.7386], ["Ti", 0.1079, 0.1136, 0.2908], ["Ti", 0.5283, 0.9308, 0.3236], ["O", 0.5447, 0.5011, 0.6159], ["O", 0.746, 0.4647, 0.1363], ["O", 0.6396, 0.2173, 0.0356], ["Ti", 0.5901, 0.5441, 0.2243], ["O", 0.6813, 0.0621, 0.86], ["O", 0.0197, 0.0467, 0.1553], ["N", 0.0793, 0.8456, 0.9822], ["O", 0.9461, 0.0758, 0.883], ["O", 0.8532, 0.5656, 0.8256], ["O", 0.6485, 0.6914, 0.1291], ["O", 0.1606, 0.8428, 0.2233], ["Hf", 0.993, 0.5575, 0.9369], ["Ti", 0.7462, 0.8206, 0.0795], ["Ti", 0.9486, 0.0183, 0.5187], ["O", 0.728, 0.5613, 0.3859], ["O", 0.8356, 0.3537, 0.3242], ["O", 0.8278, 0.2591, 0.8099], ["O", 0.0398, 0.4338, 0.3591], ["O", 0.6816, 0.1654, 0.2787], ["N", 0.4375, 0.7127, 0.6286], ["O", 0.8166, 0.9639, 0.4192], ["O", 0.0674, 0.35, 0.6259], ["O", 0.1185, 0.6277, 0.8097], ["O", 0.9398, 0.1446, 0.3632], ["Ti", 0.7023, 0.4043, 0.4234], ["Hf", 0.5059, 0.7054, 0.9996], ["Hf", 0.822, 0.0401, 0.2417], ["Ti", 0.7424, 0.2356, 0.6607], ["O", 0.3388, 0.7898, 0.0318], ["O", 0.3488, 0.2689, 0.7957], ["O", 0.8883, 0.8564, 0.1764], ["O", 0.3535, 0.6193, 0.9005], ["N", 0.1296, 0.1945, 0.928], ["O", 0.7251, 0.7238, 0.6234], ["Ti", 0.0666, 0.0179, 0.9889], ["Hf", 0.3132, 0.9365, 0.1338], ["O", 0.1474, 0.6346, 0.0469], ["O", 0.5792, 0.8739, 0.0073], ["Hf", 0.583, 0.6585, 0.5052], ["O", 0.6928, 0.0847, 0.617], ["Ti", 0.2899, 0.1326, 0.8394], ["Ti", 0.3964, 0.8698, 0.6649], ["O", 0.7872, 0.7904, 0.9143], ["O", 0.4982, 0.0664, 0.4103], ["O", 0.8916, 0.9171, 0.6346], ["O", 0.3849, 0.0583, 0.6903]]}, "run_times": ["r²SCAN and HSE06 on the channel's crystal in our DFT code (8 atoms): 85 s on 16 vCPUs (Intel Xeon).", "melt and quench of the insulator on the channel with PET-MAD, 10 runs (233 atoms): 1,089 to 1,307 s each on 16 vCPUs (AMD EPYC).", "r²SCAN relaxation of the stack in our DFT code, 10 runs (233 atoms): 223 to 897 s each on 16 vCPUs (AMD EPYC, Intel Xeon).", "melt, quench and vibrations of the glass with PET-MAD, on its energy's gradient, 6 runs (105 atoms): 2,500 to 2,729 s each on 4 vCPUs (Intel Xeon).", "r²SCAN relaxation of the glass in our DFT code, 6 runs (105 atoms): 163 to 326 s each on 16 vCPUs (AMD EPYC).", "levels of the glass in our DFT code, once with HSE06 and twice with dielectric-dependent PBE0, 6 runs (105 atoms): 352 to 493 s each on 16 vCPUs (AMD EPYC)."]}